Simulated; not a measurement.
{"film": "amorphous In–Ga–Zn oxide (In:Ga:Zn = 1:1:4)", "defect": "one added H", "series": "Added H atoms in amorphous In–Ga–Zn oxide (In:Ga:Zn = 1:1:4), from site to site", "method": "Plane-wave PAW DFT in our DFT code, at the one k-point (¼, ¼, ¼) and at the film's own fixed lattice. r²SCAN found the structures, with the middle of a smooth cutoff at 330 eV in the searches and then at 540 eV. HSE06, DD-PBE0 and HISS are single points at those structures, at 510 eV. DD-PBE0 has 1/ε∞ = 0.272 of exact exchange, by the film's calculated ε∞, and HISS is a double range-separated hybrid. An even number of electrons was relaxed without spin, and then tested for a lower magnetic state in r²SCAN, but in the hybrids only at saddles with a narrow gap. \"HSE06, relaxed\" is no single point, but has each structure converged again in HSE06. At each charge DFT relaxed starting structures about the site, and for a full shell that stayed there a learned potential proposed more. The lowest form at the site was taken, which needn't be the lowest in the cell. Where hops were searched, it then settled, step by step, into any lower minimum that it reaches with its electrons kept, either over less than 0.2 eV or, if that minimum is no hop away, by a way no higher than its lowest hop. Values are for the settled form unless they say otherwise. H was searched throughout one sphere, of radius 3.5 Å about an O, so its forms lie at different places. At +1 it's a hydroxyl. At −1 it was searched as H⁻ on metal, and separately as a hydroxyl beside two electrons that metals trap within 4.2 Å of the H, and a level takes the lower of those in each method unless it says otherwise. That second search mostly began by drawing two metals together as the O between them made way. It had no learned potential, hops or settling, so how fast its form arises is unknown, and charge 0 wasn't started from it. A formation energy has the Fermi level at the conduction edge, counts O from ½O₂ and H from ½H₂ at rest, and has Kumagai and Oba's correction for a charge's images. A level (q/q′) is the Fermi level at which those charges tie. Levels are counted from the same method's conduction edge in the perfect cell, with its atoms at rest, so a negative one is in the gap and a positive one in the band. That edge is at Γ, from a 2×2×2 mesh. Electrons that spread over more than a quarter of the atoms are the band's, and give no value. Atoms' shares and charges, lengths and harmonic wavenumbers are r²SCAN's. A free energy adds the ideal gas and three modes for each atom that comes or goes, and no other change in the film's vibrations or edges. To see whether the glass itself had relaxed, each full shell's form was undone, with any missing O put back in the best of up to 25 holes. A form one hop away wasn't, and may include such a gain. It's the end of one of the lowest few hops, and others may end lower. In, Ga and Zn count as bonded to O within 2.65, 2.35 and 2.5 Å, and to H within 2.45, 2.2 and 2.25. A bond to O is broken or made if it passes that by 0.15 Å on both sides. Coordinates are in Å from the O, the vacant site, the H or the middle of two H.", "film's_making": "The film is modelled by 6 cubic, periodic and stoichiometric cells of 156 atoms, with no surface and no hydrogen of their own. A learned potential cooled each from a melt, at 10 K/ps from 1,900 to 700 K, at no pressure. 2 more of this film's cells were dropped for beginning to crystallise. r²SCAN relaxed the cells to zero pressure, though a cube keeps a shear stress of about 1 GPa, and aged them: it put a vacancy (neutral, and +2) or a proton at each O, or a hydride beside each metal atom, relaxed, undid that and relaxed again, and kept any form that was over 0.04 eV lower with no O–O or metal–metal bond. A wider search can still find lower ones. A sputtered or ALD film isn't made so, and its structure may differ.", "known_errors": "At 34 sites r²SCAN's search was repeated with twice the effort and another seed. Of their 60 forms, 49 kept their energy within 0.05 eV. Seven came out lower, by up to 0.4 eV (about 30% of r²SCAN's gap), and four higher, by up to 0.75. Forms in five compositions were relaxed again in cells eight times as large, in r²SCAN at the lower cutoff and with no new search. Some bare vacancies then gave their electrons to the band, and fell by 0.4 to 1.5 eV (30% of r²SCAN's gap or more), so the small cell can hold forms that a film wouldn't. They were all three neutral ones whose filled level lay within 0.3 eV of the conduction edge, three of 13 from there to 0.7, and seven of nine at +1 within 0.6, but none of 13 deeper forms. With electrons kept at the defect, 39 levels moved by 0.05 eV (root mean square; 4% of that gap), and 81 formation energies by 0.06, but 20 others, in which more than five atoms move over 0.5 Å, by 0.18 (15%). At the same structures, 16 r²SCAN levels differed in VASP by 0.04 eV, and 40 formation energies by 0.07 (root mean squares; 3 and 5% of the gap). From each method's conduction edge, 29 levels lay on average 0.57 eV higher in r²SCAN than in the RPA with G₀W₀'s edge, and 0.40 higher in HSE06 (19 and 14% of G₀W₀'s gap). DD-PBE0's and HISS's differed from the RPA's by 2 and 5% of it (root mean squares), though their gaps are 17% wider. Those tests were made before the hydroxyl was searched at −1. With about twice the starts its energy stayed within 0.05 eV at 17 of 24 sites, fell at six, by up to 0.3 eV (about 25% of r²SCAN's gap), and rose at one, by 0.4. A site then also starts from the whole cell's other minima, which lowered about one in eight, by a median of 0.3 eV and up to 1.2. Others may be missed by as much. In cells eight times as large, 20 forms with two electrons trapped beside one H were relaxed again too. Five of the nine whose filled level lay over r²SCAN's conduction edge or within 0.3 eV of it gave them to the band, but none of 11 deeper ones. With their electrons kept, their levels moved by 0.05 eV (root mean square; 3% of r²SCAN's gap). With the hydroxyl, 13 r²SCAN levels differed in VASP by 0.02 eV (2% of the gap), and 11 lay on average 0.57 eV over the RPA's, HSE06's 0.36 over, DD-PBE0's 0.04 under and HISS's 0.06 over (19, 12, 1 and 2% of G₀W₀'s gap). The correction for images puts its whole charge at the H, which by a model of two point charges lowers its level by about 0.02 eV.", "lab_check": "We found no measured thermodynamic level or formation energy of this defect in an amorphous film, so those and their trends with composition are unchecked. r²SCAN and HSE06 make H a shallow donor in crystalline ZnO, In₂O₃ and β-Ga₂O₃, as H or muonium is observed to be, while DD-PBE0 and HISS put its (+1/−1) level 0.3 eV under β-Ga₂O₃'s conduction edge. In dense amorphous InGaZnO₄ each method makes the lowest H⁺ stabler than the lowest H⁻ up to the conduction edge, in all eight cells, and in HSE06 no neutral atom was stable at any of 58 sites, as measured carriers and muons imply. A hydroxyl beside two trapped electrons, which was searched after that check, is stabler than the cell's lowest H⁺ at the edge in one of them in DD-PBE0 and HISS, and in none in r²SCAN or HSE06. With no bar set, H⁻'s filled level there (at the 50 or so sites where it stood out from the valence band) was on average 27% shallower in HSE06 than a measured state that grows with H but may be OH's, and 3 to 6% deeper in HISS and DD-PBE0. Five of hydrogen's harmonic wavenumbers in crystalline ZnO and In₂O₃ were 5.3% from measured ones in r²SCAN (root mean square, with the stretches' anharmonicity taken out), which just misses our bar of 5%. HSE06's gap of amorphous InGaZnO₄ is 21% under measured ones, and DD-PBE0's and HISS's are 8 to 9% over.", "cell": {"atoms": "In12 Ga12 Zn48 O84", "side_Å": 12.43, "film's_density_g/cm³": 5.7}, "site": "cell 2, site 110, an O that was chosen at random, apart from its cell's others", "cell's_gap_eV": {"r²SCAN": 1.26, "HSE06": 2.4, "DD-PBE0": 3.3, "HISS": 3.3, "HSE06, relaxed": 2.43}, "calculated_static_permittivity_in_the_correction": 12.2, "charges": [{"charge": "+1", "starting_structures": "52, of which 11 went to another place or bonding", "hydrogen_is": "a hydroxyl", "hydrogen": [{"nearest_O_Å": 0.984, "next_O_Å": 1.9, "between_those_O_Å": 2.88, "nearest_O's_metals": "Zn at 1.99 Å (4 O), Zn at 2.04 Å (5 O), Zn at 2.14 Å (5 O)", "Bader_charge_e": 0.6}], "from_the_chosen_site_Å": 2.8, "film's_change": {"furthest_move": "O by 1.08 Å", "move_over_0.5_Å": "6 O and 4 Zn", "bonds_broken": "2 In–O and 6 Zn–O", "bonds_made": "2 In–O and 6 Zn–O"}, "atoms_within_3.5_Å_xyz": "H 0.00 0.00 0.00; O -0.29 0.22 0.91; O 0.37 -0.27 -1.85; Zn -1.07 1.07 -1.76; Zn 1.24 -0.53 1.94; Zn -2.28 -0.23 0.81; Zn 2.13 0.26 -1.44; O 2.48 -0.72 0.21; O -2.47 -0.22 -1.14; Zn -0.73 2.27 1.35; O -0.94 2.68 -0.67; Zn 1.98 -2.71 0.29; Zn 1.01 3.25 -0.66; O -2.66 1.60 1.55", "H's_wavenumbers_cm⁻¹": [3359, 1078, 869], "formation_energy_eV": {"r²SCAN": -0.97, "HSE06": -0.78, "DD-PBE0": -0.41, "HISS": -0.45, "HSE06, relaxed": -0.74}, "of_which_the_images'_correction_in_r²SCAN_eV": 0.06}, {"charge": "0", "searched_without": "any start from the hydroxyl beside trapped electrons, which with one electron may be a form too, and the lowest", "starting_structures": "2, of which 1 trapped their charge elsewhere in the film and 1 gave electrons to the conduction band", "no_form": "r²SCAN found none here, and the hybrids weren't tried."}, {"charge": "−1", "searched_as": "H⁻ on metal", "starting_structures": "45, of which 8 went to another place or bonding and 3 gave electrons to the conduction band", "hydrogen_is": "H on metal", "hydrogen": [{"nearest_O_Å": 2.527, "its_metals": "Zn at 1.65 Å (3 O), Zn at 1.87 Å (4 O)", "Bader_charge_e": -0.44}], "from_the_chosen_site_Å": 2.64, "film's_change": {"furthest_move": "O by 1.11 Å", "move_over_0.5_Å": "12 O and 3 Zn", "bonds_broken": "2 In–O and 7 Zn–O", "bonds_made": "3 In–O and 7 Zn–O"}, "atoms_within_3.5_Å_xyz": "H 0.00 0.00 0.00; Zn 0.73 1.30 0.69; Zn -1.84 -0.21 -0.29; O -1.18 0.25 -2.22; Zn -0.34 -1.51 -2.13; O -2.21 0.47 1.52; Zn 0.20 1.65 -2.24; O 2.34 0.52 1.49; O 0.75 -2.62 0.87; Zn 2.34 -1.44 0.91; O 1.15 2.67 -0.79; O -1.92 -2.29 -0.48; O -0.34 2.74 1.61; Ga -1.50 -0.38 2.94; O 1.53 -1.20 -2.75", "H's_wavenumbers_cm⁻¹": [1461, 792, 635], "highest_filled_Kohn–Sham_level_with_over_8%_on_H,_where_near_or_over_the_valence_edge_eV": {"HSE06": -2.16, "DD-PBE0": -3.05, "HISS": -2.98, "HSE06, relaxed": -2.2}, "formation_energy_eV": {"r²SCAN": 0.92, "HSE06": 0.78, "DD-PBE0": 0.37, "HISS": 0.34, "HSE06, relaxed": 0.76}, "of_which_the_images'_correction_in_r²SCAN_eV": 0.1}, {"charge": "−1", "searched_as": "a hydroxyl beside two trapped electrons", "starting_structures": "93, of which 49 gave electrons to the conduction band, 2 trapped their charge elsewhere in the film and 3 went to another place or bonding, but the structure given came from a search of the whole cell, whose runs are in that one's record", "hydrogen_is": "a hydroxyl", "hydrogen": [{"nearest_O_Å": 1.002, "next_O_Å": 1.59, "between_those_O_Å": 2.58, "nearest_O's_metals": "Zn at 2.04 Å (5 O), Zn at 2.04 Å (4 O), Zn at 2.09 Å (4 O)", "Bader_charge_e": 0.62}], "trapped_electrons": {"of_the_highest_filled_level": "Zn with 3 O has 19% (and gains 0.51 e), Zn with 3 O has 13% (and gains 0.37 e)", "closest_of_those_metals": "Zn–Zn at 2.59 Å, against 2.92 in the perfect film"}, "from_the_chosen_site_Å": 2.77, "film's_change": {"furthest_move": "O by 2.99 Å", "move_over_0.5_Å": "10 O and 4 Zn", "bonds_broken": "3 In–O and 9 Zn–O", "bonds_made": "3 In–O and 10 Zn–O"}, "atoms_within_3.5_Å_xyz": "H 0.00 0.00 0.00; O -0.20 0.82 -0.54; O 0.51 -1.37 0.63; Zn 2.23 -0.30 0.67; Zn -2.24 0.88 -0.64; Zn -0.36 0.12 -2.50; Zn 0.51 2.53 0.33; O -2.46 -1.14 -0.62; Ga 0.09 -2.86 -0.32; O 2.09 1.71 1.12; Zn 0.49 -1.23 2.63; O -2.45 1.71 1.16; O -0.02 0.65 3.15; Ga -2.43 -1.89 1.05; Ga -1.79 0.87 2.61; O -1.97 -0.98 2.53; O -1.50 1.67 -2.67; O 3.30 -0.88 -0.74", "H's_wavenumbers_cm⁻¹": [2951, 1177, 1022], "trapped_electrons'_Kohn–Sham_level_eV": {"r²SCAN": 0.12, "HSE06": -0.34, "DD-PBE0": -1.1, "HISS": -0.68, "HSE06, relaxed": -0.43}, "formation_energy_eV": {"r²SCAN": 0.52, "HSE06": 0.32, "DD-PBE0": -0.05, "HISS": 0.06, "HSE06, relaxed": 0.29}, "of_which_the_images'_correction_in_r²SCAN_eV": 0.08}], "level_(+1/−1)_from_the_conduction_edge_eV": {"r²SCAN": 0.75, "HSE06": 0.55, "DD-PBE0": 0.18, "HISS": 0.26, "HSE06, relaxed": 0.52}, "that_level_with_each_form_at_−1_eV": {"searched as H⁻ on metal": {"r²SCAN": 0.95, "HSE06": 0.78, "DD-PBE0": 0.39, "HISS": 0.4, "HSE06, relaxed": 0.75}, "searched as a hydroxyl beside two trapped electrons": {"r²SCAN": 0.75, "HSE06": 0.55, "DD-PBE0": 0.18, "HISS": 0.26, "HSE06, relaxed": 0.52}}, "stable_charge_at_the_conduction_edge,_before_any_hop": {"r²SCAN": "+1", "HSE06": "+1", "DD-PBE0": "+1", "HISS": "+1", "HSE06, relaxed": "+1"}, "those_methods_agree_on_it": true, "notes": ["At charge +1, the film doesn't go back once the defect is undone, but in r²SCAN stays 0.07 eV over where it began.", "In the first form at −1, the film doesn't go back once the defect is undone, but in r²SCAN stays 0.07 eV over where it began.", "In the second form at −1, in r²SCAN, the highest filled level lies over the conduction edge or within 0.3 eV of it, so in a larger cell the band may take its electrons.", "In the second form at −1, the film doesn't go back once the defect is undone, but in r²SCAN stays 0.33 eV over where it began."], "note_on_the_runs": "A run of rough relaxations has up to four, with the time of all and the steps of the longest.", "run_times": ["rough r²SCAN relaxations of a search, in our DFT code, 32 runs (156 to 157 atoms): 28 to 584 s each on 8 vCPUs (AMD EPYC, Intel Xeon).", "relaxations with a learned potential, and not DFT, 2 runs (157 atoms): 4 to 7 s each on one shared H100.", "r²SCAN relaxation and single point, in our DFT code, 7 runs (156 to 157 atoms): 215 to 600 s each on 8 vCPUs (AMD EPYC, Intel Xeon).", "single points in HSE06, DD-PBE0, HISS, with the search for lower states, in our DFT code, 3 runs (156 to 157 atoms): 35 to 47 s each on one H200.", "HSE06 relaxation and single point, in our DFT code, 3 runs (156 to 157 atoms): 18 to 30 s each on one H200.", "r²SCAN force constants by finite differences, in our DFT code, 3 runs (157 atoms): 251 to 446 s each on 8 vCPUs (AMD EPYC).", "the molecule H₂ in each method, in our DFT code (2 atoms): 51 s on one H200.", "rough r²SCAN relaxations of a search, in our DFT code, 26 runs (156 to 157 atoms): 165 to 1,651 s each on 4 vCPUs (AMD EPYC, Intel Xeon).", "single points in HSE06, DD-PBE0, HISS, with the search for lower states, in our DFT code (157 atoms): 40 s on one H100.", "HSE06 relaxation and single point, in our DFT code (157 atoms): 25 s on one H100.", "single points in r²SCAN, HSE06, DD-PBE0, HISS, with the search for lower states, in our DFT code (156 atoms): 108 s on one H200.", "single points in HSE06, with the search for lower states, in our DFT code (156 atoms): 43 s on one H200."]}